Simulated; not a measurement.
{"formula": "Ti6MnFe", "space_group": "I4/mmm", "property": "magnetic ordering temperature, exchange couplings and magnons", "method": {"name": "r²SCAN linear response, with a classical Monte Carlo", "program": "The DFT code and UppASD 6.0.2"}, "notes": ["The spins are turned slightly, with all the electrons free to relax, and the energy is mapped on E = −Σ J e·e over pairs of unit vectors, so a positive J favours parallel spins.", "The response is on a k-mesh of 432 points, with 172 empty bands and a smearing of 0.1 eV.", "The Curie–Weiss temperature is much rougher than an ordering temperature, and can have the wrong sign where couplings compete.", "A coupling's neighbours are the number of such pairs that an atom of its first site has, on average.", "An element's sites are numbered as they come in the structure.", "The remaining notes are on the crystal's structure and ground state.", "r²SCAN puts the magnetic metals Cr, Fe and Co too low in energy beside many of their compounds, so one that has been made can seem unstable, most of all where that element is among its competing phases.", "r²SCAN can give a metal moments that are too large, or that the real one lacks, and can choose the wrong order."], "caution": "Some of these results are doubtful; see the notes after them.", "values": {"neel_temperature_K": 241, "mean_field_temperature_K": 395, "curie_weiss_temperature_K": -384, "model_keeps_the_order": true, "magnon_bandwidth_meV": 195, "fastest_magnon_speed_km_per_s": 68, "slowest_magnon_speed_km_per_s": 34, "mean_spins_with_what_they_induce_μB": {"Ti1": 1.2}, "chief_couplings": [{"pair": "Ti1–Ti1", "distance_Å": 2.99, "neighbours": 4, "spins": "opposed", "J_meV": -25.7}, {"pair": "Ti1–Ti1", "distance_Å": 4.23, "neighbours": 4, "spins": "parallel", "J_meV": -5.3}, {"pair": "Ti1–Ti1", "distance_Å": 5.98, "neighbours": 4, "spins": "parallel", "J_meV": 4.1}, {"pair": "Ti1–Ti1", "distance_Å": 6.69, "neighbours": 8, "spins": "opposed", "J_meV": 0.8}, {"pair": "Ti1–Ti1", "distance_Å": 7.4, "neighbours": 8, "spins": "parallel", "J_meV": 0.6}]}, "structure": {"cell": {"a": 4.229, "c": 13.537}, "sites": [["Ti", "4e", 0, 0, 0.2481], ["Ti", "8g", 0, 0.5, 0.1061], ["Mn", "2a", 0, 0, 0], ["Fe", "2b", 0, 0, 0.5]], "relaxed_in": "r²SCAN", "starting_structure": "a calculated one from the Alexandria database"}, "ground_state": {"method": "r²SCAN", "program": "dft", "energy_above_hull_meV_per_atom": 51, "magnetic_order": "antiferromagnetic"}, "notes_on_the_results": {"notes": ["In this calculation it is a metal.", "All of one atom's couplings add up to: Ti1 +102 meV. In such a sum each counts as positive where it favours this order. The model fades them out between 7 and 14 Å, and each sum is of the faded ones, though the chief couplings are given whole. In the model, parallel spins lie 101 meV per spin above this order, with the structure held.", "In the model this order is stable against every small turn, so no spiral, canting or other order lies lower.", "The magnons are from linear spin-wave theory without anisotropy. The higher magnons would be broadened by the electrons' spin flips."]}, "run_times": {"this_property": ["r²SCAN single point (16 atoms, 80 k-points, spin-polarised, light settings): 13 s on 16 vCPUs (AMD EPYC).", "r²SCAN single point with exchange couplings (16 atoms, 432 k-points, spin-polarised): 2.4 h on 16 vCPUs (AMD EPYC).", "UppASD, classical Heisenberg Monte Carlo temperature scan with the model's ground state and spin waves (4 spins and 352 couplings per cell, supercells of some thousands of spins): 28 s on 16 vCPUs (AMD EPYC).", "Together these used 38 vCPU-hours."]}}